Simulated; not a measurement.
{"formula": "NbS", "space_group": "P6_3/mmc", "property": "Raman spectrum", "method": {"name": "harmonic modes at Γ, from force constants by perturbation theory in r²SCAN", "program": "The DFT code, with our own scripts for the modes and their symmetries", "known_error": "In our tests on 8 metals, half of 23 measured Raman lines were met within 2.1%, but three were 13 to 15% off."}, "notes": ["The lines' areas aren't calculated.", "The k-points can move a metal's low modes far: in our tests a denser mesh raised one by half in one metal, and made a large imaginary one real in another."], "caution": "Some of these results are doubtful; see the notes after them.", "values": {"lines_allowed_by_symmetry": 1, "strongest_line_cm-1": 309, "strongest_line_percent_of_area": null, "strongest_line_efficiency_1e-9_per_cm_per_sr": null, "total_efficiency_1e-9_per_cm_per_sr": null, "lines": [{"frequency_cm-1": 309, "symmetry": "E2g", "kinetic_energy_and_motion": "S 100%"}], "optical_modes_by_where_symmetry_allows_them": {"Raman": "E2g", "infrared": "A2u + E1u", "neither Raman nor infrared": "B1g + B2u + E2u"}}, "structure": {"cell": {"a": 3.299, "c": 6.624}, "sites": [["Nb", "2a", 0, 0, 0], ["S", "2c", "1/3", "2/3", 0.25]], "relaxed_in": "r²SCAN", "starting_structure": "a measured one from the Crystallography Open Database"}, "ground_state": {"method": "r²SCAN", "program": "dft", "energy_above_hull_meV_per_atom": 79, "magnetic_order": "none"}, "notes_on_the_results": {"notes": ["In r²SCAN the crystal has no gap, so any laser would be in resonance.", "Its harmonic spectrum, by frozen waves, has a mode of 95i cm⁻¹ at M, so the crystal may distort at 0 K, and all of this is for the undistorted structure."]}, "run_times": {"this_property": ["r²SCAN DFPT Γ-point phonons with their ground state (4 atoms, 4,000 k-points): 2.3 min on 16 vCPUs (AMD EPYC)."]}}